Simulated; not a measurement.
{"formula": "C26H36Br2N4O6", "space_group": "P-1", "property": "electric field gradients and quadrupole couplings", "method": {"name": "r²SCAN+rVV10", "program": "dft", "known_error": "In our tests on 74 crystals, 83 quadrupole couplings of various elements lay typically 10% from the measured ones, and within 25% four times in five, though small ones can be far off."}, "notes": ["The gradients are for atoms at rest. Vzz is the tensor's principal value of largest size. A coupling is the size of eQVzz/h, for the isotope's tabulated quadrupole moment Q (Stone, IAEA, INDC(NDS)-0833, 2021). A site's number counts its element's sites in the structure's order.", "Our tests had no ²H, and no ¹⁴N in a molecule. Where water or a CH₃, NH₃ or NH₄ group turns, a measured coupling is an average, and can be far smaller.", "The remaining notes are on the crystal's structure and ground state.", "In a crystal of molecules, the gap in r²SCAN+rVV10 was typically 35 to 45% narrower than by G₀W₀ in our tests."], "caution": "Some of these results are doubtful; see the notes after them.", "values": {"sites": {"C1": {"Vzz_1e21_V_per_m2": -0.39, "asymmetry": 0.24}, "C2": {"Vzz_1e21_V_per_m2": -2.25, "asymmetry": 0.69}, "C3": {"Vzz_1e21_V_per_m2": 3.45, "asymmetry": 0.19}, "C4": {"Vzz_1e21_V_per_m2": -0.32, "asymmetry": 0.43}, "C5": {"Vzz_1e21_V_per_m2": 0.66, "asymmetry": 0.5}, "C6": {"Vzz_1e21_V_per_m2": 2.74, "asymmetry": 0.51}, "C7": {"Vzz_1e21_V_per_m2": -3.08, "asymmetry": 0.93}, "C8": {"Vzz_1e21_V_per_m2": 3.62, "asymmetry": 0.71}, "C9": {"Vzz_1e21_V_per_m2": 0.89, "asymmetry": 0.16}, "C10": {"Vzz_1e21_V_per_m2": 0.64, "asymmetry": 0.71}, "C11": {"Vzz_1e21_V_per_m2": 2.47, "asymmetry": 0.75}, "C12": {"Vzz_1e21_V_per_m2": 0.87, "asymmetry": 0.28}, "C13": {"Vzz_1e21_V_per_m2": 4.13, "asymmetry": 0.85}, "H1": {"Vzz_1e21_V_per_m2": 2.71, "asymmetry": 0.03, "isotope": "2H", "quadrupole_coupling_size_MHz": 0.187, "highest_NQR_line_MHz": 0.142}, "H2": {"Vzz_1e21_V_per_m2": 2.72, "asymmetry": 0.02, "isotope": "2H", "quadrupole_coupling_size_MHz": 0.188, "highest_NQR_line_MHz": 0.142}, "H3": {"Vzz_1e21_V_per_m2": 2.64, "asymmetry": 0.04, "isotope": "2H", "quadrupole_coupling_size_MHz": 0.182, "highest_NQR_line_MHz": 0.138}, "H4": {"Vzz_1e21_V_per_m2": 2.7, "asymmetry": 0.04, "isotope": "2H", "quadrupole_coupling_size_MHz": 0.187, "highest_NQR_line_MHz": 0.142}, "H5": {"Vzz_1e21_V_per_m2": 2.7, "asymmetry": 0.02, "isotope": "2H", "quadrupole_coupling_size_MHz": 0.187, "highest_NQR_line_MHz": 0.141}, "H6": {"Vzz_1e21_V_per_m2": 2.76, "asymmetry": 0.25, "isotope": "2H", "quadrupole_coupling_size_MHz": 0.191, "highest_NQR_line_MHz": 0.155}, "H7": {"Vzz_1e21_V_per_m2": 2.73, "asymmetry": 0.04, "isotope": "2H", "quadrupole_coupling_size_MHz": 0.188, "highest_NQR_line_MHz": 0.143}, "H8": {"Vzz_1e21_V_per_m2": 2.7, "asymmetry": 0.03, "isotope": "2H", "quadrupole_coupling_size_MHz": 0.186, "highest_NQR_line_MHz": 0.141}, "H9": {"Vzz_1e21_V_per_m2": 2.84, "asymmetry": 0.03, "isotope": "2H", "quadrupole_coupling_size_MHz": 0.196, "highest_NQR_line_MHz": 0.149}, "H10": {"Vzz_1e21_V_per_m2": 2.71, "asymmetry": 0.02, "isotope": "2H", "quadrupole_coupling_size_MHz": 0.187, "highest_NQR_line_MHz": 0.141}, "H11": {"Vzz_1e21_V_per_m2": 2.85, "asymmetry": 0.04, "isotope": "2H", "quadrupole_coupling_size_MHz": 0.197, "highest_NQR_line_MHz": 0.149}, "H12": {"Vzz_1e21_V_per_m2": 2.74, "asymmetry": 0.03, "isotope": "2H", "quadrupole_coupling_size_MHz": 0.189, "highest_NQR_line_MHz": 0.143}, "H13": {"Vzz_1e21_V_per_m2": 2.84, "asymmetry": 0.03, "isotope": "2H", "quadrupole_coupling_size_MHz": 0.196, "highest_NQR_line_MHz": 0.148}, "H14": {"Vzz_1e21_V_per_m2": 2.74, "asymmetry": 0.03, "isotope": "2H", "quadrupole_coupling_size_MHz": 0.189, "highest_NQR_line_MHz": 0.143}, "H15": {"Vzz_1e21_V_per_m2": 2.88, "asymmetry": 0.03, "isotope": "2H", "quadrupole_coupling_size_MHz": 0.199, "highest_NQR_line_MHz": 0.151}, "H16": {"Vzz_1e21_V_per_m2": 2.07, "asymmetry": 0.19, "isotope": "2H", "quadrupole_coupling_size_MHz": 0.143, "highest_NQR_line_MHz": 0.114}, "H17": {"Vzz_1e21_V_per_m2": 2.79, "asymmetry": 0.09, "isotope": "2H", "quadrupole_coupling_size_MHz": 0.193, "highest_NQR_line_MHz": 0.149}, "H18": {"Vzz_1e21_V_per_m2": 2.77, "asymmetry": 0.03, "isotope": "2H", "quadrupole_coupling_size_MHz": 0.191, "highest_NQR_line_MHz": 0.145}, "O1": {"Vzz_1e21_V_per_m2": 12.4, "asymmetry": 0.18, "isotope": "17O", "quadrupole_coupling_size_MHz": 7.7, "highest_NQR_line_MHz": 2.29}, "O2": {"Vzz_1e21_V_per_m2": -15.9, "asymmetry": 0.04, "isotope": "17O", "quadrupole_coupling_size_MHz": 9.84, "highest_NQR_line_MHz": 2.95}, "O3": {"Vzz_1e21_V_per_m2": -14.2, "asymmetry": 0.17, "isotope": "17O", "quadrupole_coupling_size_MHz": 8.8, "highest_NQR_line_MHz": 2.63}, "N1": {"Vzz_1e21_V_per_m2": -6.31, "asymmetry": 0.57, "isotope": "14N", "quadrupole_coupling_size_MHz": 3.12, "highest_NQR_line_MHz": 2.78}, "N2": {"Vzz_1e21_V_per_m2": -7.3, "asymmetry": 0.09, "isotope": "14N", "quadrupole_coupling_size_MHz": 3.61, "highest_NQR_line_MHz": 2.78}, "Br": {"Vzz_1e21_V_per_m2": 75.6, "asymmetry": 0.05, "Vzz_axis": "towards a neighbouring C", "isotope": "79Br", "quadrupole_coupling_size_MHz": 564, "highest_NQR_line_MHz": 282}}}, "structure": {"cell": {"a": 5.118, "b": 11.422, "c": 12.173, "alpha": 70.33, "beta": 82.39, "gamma": 88.24}, "sites": [["C", "2i", 0.0338, 0.3331, 0.4888], ["C", "2i", 0.0486, 0.0496, 0.8236], ["C", "2i", 0.0895, 0.7691, 0.1291], ["C", "2i", 0.112, 0.4641, 0.4793], ["C", "2i", 0.1236, 0.2818, 0.1295], ["C", "2i", 0.137, 0.8912, 0.1185], ["C", "2i", 0.1408, 0.2898, 0.804], ["C", "2i", 0.178, 0.155, 0.1181], ["C", "2i", 0.1941, 0.1384, 0.4443], ["C", "2i", 0.2616, 0.2686, 0.4401], ["C", "2i", 0.3141, 0.226, 0.7482], ["C", "2i", 0.3705, 0.3612, 0.1036], ["C", "2i", 0.4054, 0.0867, 0.3767], ["H", "2i", 0.0161, 0.6727, 0.9324], ["H", "2i", 0.0343, 0.7216, 0.4191], ["H", "2i", 0.0087, 0.1366, 0.4091], ["H", "2i", 0.018, 0.2707, 0.2167], ["H", "2i", 0.1337, 0.6625, 0.56], ["H", "2i", 0.1772, 0.8993, 0.7797], ["H", "2i", 0.1599, 0.0738, 0.5348], ["H", "2i", 0.1882, 0.5156, 0.3873], ["H", "2i", 0.2317, 0.7226, 0.0845], ["H", "2i", 0.2764, 0.4594, 0.5301], ["H", "2i", 0.3127, 0.9398, 0.0664], ["H", "2i", 0.3266, 0.3258, 0.3488], ["H", "2i", 0.3203, 0.4516, 0.1116], ["H", "2i", 0.4315, 0.2645, 0.4873], ["H", "2i", 0.4658, 0.376, 0.0146], ["H", "2i", 0.5009, 0.9498, 0.322], ["H", "2i", 0.4946, 0.2697, 0.6945], ["H", "2i", 0.5104, 0.317, 0.1648], ["O", "2i", 0.3515, 0.9758, 0.3731], ["O", "2i", 0.3818, 0.1313, 0.0654], ["O", "2i", 0.3886, 0.8565, 0.6725], ["N", "2i", 0.0265, 0.9278, 0.829], ["N", "2i", 0.2682, 0.1087, 0.7572], ["Br", "2i", 0.2243, 0.455, 0.7901]], "relaxed_in": "r²SCAN+rVV10", "starting_structure": "a measured one from the Crystallography Open Database"}, "ground_state": {"method": "r²SCAN+rVV10", "program": "dft", "energy_above_hull_meV_per_atom": 165, "magnetic_order": "none"}, "notes_on_the_results": {"notes": ["By Löwdin's projections, Br's p orbital along the axis of Vzz holds 1.19 electrons, and the two across it 1.94 each on average. These counts move charge from anions to cations, so they compare only between sites with like neighbours, and to about 0.03 electron. In our tests such counts followed large changes of a gradient, but not always those of about 10%.", "Where the asymmetry is near 1, Vzz's sign and axis say little."]}, "run_times": {"this_property": ["r²SCAN+rVV10 single point with electric field gradients (74 atoms, 72 k-points): 25 s on 16 vCPUs (AMD EPYC).", "r²SCAN+rVV10 single point (74 atoms, 72 k-points): 77 s on 16 vCPUs (Intel Xeon).", "Together these used 27 vCPU-minutes."]}}